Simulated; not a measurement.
{"formula": "K2AgBr4", "space_group": "P4/mmm", "property": "band gap", "method": {"name": "HSE06, without phonons or spin–orbit coupling", "program": "dft", "known_error": "We have no test on such magnets, and in our tests on 44 magnetic insulators of 3d metals HSE06 missed the measured gap by 0.7 eV on average."}, "notes": ["Whether the gap is direct is judged in the zone of the magnetic cell, which is twice as large as the crystal's primitive cell and folds its bands.", "The remaining notes are on the crystal's structure and ground state.", "r²SCAN+rVV10 can choose the wrong magnetic order, or give one to a crystal that really has none."], "values": {"band_gap_eV": 1.15, "gap_type": "indirect", "least_direct_gap_eV": 1.24, "sizes_of_the_largest_moments_within_atomic_spheres_μB": {"Ag": 0.28, "Br": 0.12}}, "structure": {"cell": {"a": 7.431, "c": 4.167}, "sites": [["K", "2e", 0, 0.5, 0.5], ["Ag", "1a", 0, 0, 0], ["Br", "4j", 0.2458, 0.2458, 0]], "relaxed_in": "r²SCAN+rVV10", "starting_structure": "a calculated one, made by putting other elements into a structure from the Materials Project or the Crystallography Open Database and relaxing it with the learned potential PET-OMat"}, "ground_state": {"method": "r²SCAN+rVV10", "program": "dft", "energy_above_hull_meV_per_atom": 33, "band_gap_eV": 0.37, "magnetic_order": "antiferromagnetic"}, "run_times": {"this_property": ["HSE06 single point with band energies (14 atoms, 3×3×3 k-mesh, bands at 4 k-points, spin-polarised): 42 s on 16 vCPUs (AMD EPYC)."]}}